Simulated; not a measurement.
{"formula": "InGaN2", "space_group": "I-42d", "property": "point defect", "of": {"defect": "In vacancy"}, "method": {"name": "HSE06 supercell at one k-point, with the atoms held where r²SCAN left them after a search in PBEsol, and corrected for its size", "program": "VASP 6.6.1, with our DFT code for the band gap and the permittivities, and pydefect 0.10.1 for the correction", "known_error": "This sort of defect wasn't checked systematically, but donors' levels deeper than 0.1 eV were 0.3 eV from measured ones on average, and anion vacancies' 0.5 eV."}, "notes": ["Charges from +3 to −3 were calculated, in a supercell of 64 atoms whose images lie 9.5 Å apart. There, at one mean-value k-point, away from Γ, VASP relaxed 41 defect structures with PBEsol, and then, with r²SCAN, the best at each charge that the defect held. A relaxation stops, often at its first step in the second functional, once it is predicted to gain under 4 meV more in the first or 8 meV in the second, and that gain is counted. One that runs out of steps may have up to 50 meV left. The size correction (after Kumagai and Oba) uses a static permittivity of 12.0 to 12.3 by axis.", "At a charge of −1 or above, the vacancy's holes can bond the anions around it in many ways. So further starting structures brought those anions together, or moved one towards the empty site. The most promising new structures, if any, were also relaxed in r²SCAN, and count where it finds them clearly lower. A still lower one isn't ruled out.", "Each charge's spin was chosen at a k-point that splits degenerate levels, and in PBEsol unless another came close there, so a higher one may be the true one. Only the nearest neighbours are listed, so longer bonds may be left out."], "caution": "Some of these results are doubtful; see the notes after them.", "values": {"host_band_gap_eV": 1.5, "stable_charges": [3, 2, -1], "further_charges_may_be_stable": true, "transition_levels": [{"charges": "+3/+2", "above_valence_band_eV": 1.03, "below_conduction_band_eV": 0.47}, {"charges": "+2/-1", "above_valence_band_eV": 1.06, "below_conduction_band_eV": 0.44}]}, "structure": {"cell": {"a": 4.771, "c": 9.364}, "sites": [["In", "4a", 0, 0, 0], ["Ga", "4b", 0, 0, 0.5], ["N", "8d", 0.2863, 0.25, 0.125]], "relaxed_in": "r²SCAN", "starting_structure": "a calculated one from the Alexandria database"}, "ground_state": {"method": "r²SCAN", "program": "our DFT code", "energy_above_hull_meV_per_atom": 33, "magnetic_order": "none"}, "notes_on_the_results": {"notes": ["VASP then ran HSE06 on seven of the defect's structures and on the perfect cell, with the atoms held. Those are the states that were stable in r²SCAN or might become so, and the hybrid hasn't tested any other charge. The valence-band top is the perfect cell's highest level, moved by r²SCAN's step from its k-point to the true top, and the gap of 1.5 eV is HSE06's by our DFT code.", "As the Fermi level rises through the gap, the defect's charge goes from +3 to +2, then −1. (+3/+2) lies 1.03 eV above the valence-band top and 0.47 eV below the conduction-band bottom. (+2/−1) lies 1.06 eV above the valence-band top and 0.44 eV below the conduction-band bottom. It takes more than one electron at once (negative U), and there the charge +1 lies 0.14 eV higher and 0 lies 0.56 eV higher by a hydrogen-like estimate.", "Counting from the valence-band top, the study from r²SCAN's energies, in the same gap, has (+3/−1) at 0.91 eV.", "At a charge of −1, with two unpaired electrons and 71% of the atoms' spin on two N, its 4 nearest N (at first 2.16 Å away) move about 0.15 Å outwards. At a charge of +2, with one unpaired electron and 33% of the atoms' spin on one In and one N, one N atom nearby moves 2.4 Å, into the empty site, and then has 2 N at 1.30 to 1.40 Å, while one other N atom moves 2.1 Å towards the site, and 4 atoms have between them formed 3 N–N bonds of 1.30 to 1.40 Å. At a charge of +3, one N atom nearby moves 2.5 Å, into the empty site, and then has 2 N at 1.29 to 1.34 Å.", "At a charge of +2, HSE06 leaves a force of 1.9 eV/Å, net of any in the perfect cell, on an atom, so that state might gain up to some tenths of an eV by relaxing.", "The study in r²SCAN has these doubts, which the hybrid hasn't tested. With the Fermi level at the valence-band top, Ga on In's site and a distant vacancy of Ga together cost 0.5 eV less, so there this vacancy may turn into such a pair.", "The remaining notes are on the crystal's structure and ground state.", "At its size, the gap in r²SCAN is typically 20 to 40% too narrow, by our tests, and can be under half the real one."]}, "run_times": {"this_property": ["Our DFT code, r²SCAN single point (8 atoms, 5×5×5 k-mesh): 7 s on 4 vCPUs (AMD EPYC).", "Our DFT code, HSE06 single point (8 atoms, 147 k-points): 8.5 min on 16 vCPUs (AMD EPYC).", "Our DFT code, r²SCAN single point with band energies (8 atoms, 6×6×6 k-mesh, bands at 4 k-points): 8 s on 4 vCPUs (AMD EPYC).", "Our DFT code, r²SCAN DFPT Γ-point phonons, permittivity and Born charges with their ground state (8 atoms, 400 k-points, further k-points of its own for the field's response): 30 s on 16 vCPUs (AMD EPYC).", "pydefect, finite-size charge corrections, 57 runs: 2 to 3 s each on 4 vCPUs, summing to 2.4 min.", "Its runs, timed or not, include those on the perfect crystal, and the semilocal search for the defect's structures."]}}